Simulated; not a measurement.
{"formula": "ZrAu2", "space_group": "I4/mmm", "property": "relaxed structure and ground state", "method": {"name": "LAK", "program": "VASP 6.6.1", "in_general": "The crystal is relaxed with density functional theory in VASP, a plane-wave PAW code, using LAK, a meta-GGA functional, with spin. DFT starts from a learned potential's guess (PET-MAD or PET-OMat) where that lies near the starting structure, and from the starting structure too where the guess goes far. A few collinear magnetic orders are tried wherever a moment survives, and the relaxation keeps the starting symmetry unless such an order lowers it. All this is at 0 K, for perfectly ordered crystals, without zero-point energy, spin–orbit coupling, a Hubbard U or long-range dispersion forces. VASP gives the energies, forces and stresses, and our own optimiser moves the atoms and the cell, with the stress corrected for the finite cutoff."}, "caution": "Some of these results are doubtful; see the notes after them.", "values": {"volume_Å3_per_atom": 19.8, "density_g_per_cm3": 13.56, "formation_energy_eV_per_atom": -0.537, "band_gap_eV": 0.0, "magnetic_order": "ferromagnetic", "net_spin_moment_μB_per_formula_unit": 0.37, "largest_atomic_spin_moment_μB": 0.23}, "structure": {"cell": {"a": 3.628, "c": 9.025}, "sites": [["Zr", "2a", 0, 0, 0], ["Au", "4e", 0, 0, 0.3332]], "relaxed_in": "LAK", "starting_structure": "a calculated one from the Materials Project", "before_relaxation": {"space_group": "I4/mmm", "cell": {"a": 3.57, "c": 8.831}, "sites": [["Zr", "2a", 0, 0, 0], ["Au", "4e", 0, 0, 0.3317]]}}, "notes_on_the_results": {"notes": ["Relaxed ZrAu₂: space group I4/mmm, 3 atoms in the primitive cell, 19.80 Å³ per atom, 13.56 g/cm³", "Neighbours: Zr has 10 Au (8 at 2.97 and 2 at 3.01 Å) and 4 Zr at 3.63 Å. Au has 5 Au (4 at 2.97 and 1 at 3.01 Å) and 5 Zr (4 at 2.97 and 1 at 3.01 Å).", "Formation energy: −0.537 eV per atom, from hcp Zr (space group P6_3/mmc) and fcc Au (space group Fm-3m).", "Magnetism: undecided, since the lowest states are too close to rank with confidence. One has opposed spins and no net moment, and the results here are for another, which is ferromagnetic, with a net moment of 0.37 μB per formula unit (μ₀M = 0.073 T). The moments within atomic spheres, whose radii are about 0.4 of each atom's shortest bond and so grow with it, are Zr 0.23 μB.", "No state is clearly lower than this one, of those found from six collinear starts. On the structure relaxed from parallel spins, rougher runs with fewer k-points give the states these energies in meV per Zr, by the share of Zr–Zr pairs that are opposed: parallel, 0; none at 3.63 Å and all at 5.19 Å, +2.3; 1/4 at 3.63 Å and 1/4 at 5.19 Å, +14.2; half at 3.63 Å and half at 5.19 Å, +19.7. With the full k-points, and relaxed only where that promised a gain, the best other state lies 1.0 meV per Zr lower. That is within these runs' error, and here parallel spins are shown. The list leaves out the state without moments, which lies at +27.", "Band gap (LAK): none, so it is a metal. The density of states at the Fermi level, averaged over about 0.1 eV, is 0.33 per eV per atom. Its spin polarisation is 32%, in favour of the majority spin."]}, "run_times": {"this_calculation": ["VASP, LAK single point, 7 runs (light settings): from 42 s (3 atoms, 400 k-points) to 4.4 min (6 atoms, 200 k-points, spin-polarised) on 4 vCPUs (AMD EPYC), summing to 14 min.", "VASP, LAK single point, 3 runs (spin-polarised): from 2.7 min (6 atoms, 288 k-points, light settings) to 6.9 min (12 atoms, 144 k-points, light settings) on 16 vCPUs (Intel Xeon), summing to 14 min.", "The learned potential PET-OMat, finite-difference Hessian to precondition DFT's relaxation, 2 runs (3 atoms): 8 s each on 4 vCPUs (AMD EPYC).", "VASP, LAK relaxation, 2 runs (3 atoms, spin-polarised): 2.5 min (400 k-points, 4 steps) and 4.5 min (1,944 k-points, 3 steps) on 16 vCPUs (Intel Xeon).", "VASP, LAK single point with band energies (3 atoms, 1,944 k-points, bands at 172 k-points, spin-polarised): 3.4 min on 16 vCPUs (Intel Xeon).", "Together these used 7.6 vCPU-hours."]}}